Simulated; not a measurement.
{"formula": "RhSeCl", "space_group": "P3m1", "property": "band gap", "method": {"name": "HSE06, without phonons or spin–orbit coupling, but for the values that name the coupling", "program": "dft", "known_error": "In our tests on 13 compounds of Ru, Rh or Os without moments, to which it gave under 2.3 eV, HSE06's gap was always wider than the measured one, by 0.35 eV on average."}, "notes": ["HSE06's band edges were sought on its k-mesh, at points where the ground state's bands lie at or near their edges, and where its own levels pointed to a narrower gap. So a place that symmetry doesn't fix is usually taken from those bands, and is only rough.", "Coordinates of k are in the reciprocal axes of the conventional cell."], "structure": {"cell": {"a": 3.501, "c": 5.836}, "sites": [["Rh", "1a", 0, 0, 0], ["Se", "1b", "1/3", "2/3", 0.2215], ["Cl", "1c", "2/3", "1/3", 0.7417]], "relaxed_in": "r²SCAN+rVV10", "starting_structure": "a calculated one from the Alexandria database"}, "values": {"band_gap_eV": 2.24, "gap_type": "indirect", "valence_top_at": "Γ", "conduction_bottom_at": "near k = (0.3, 0.3, 0)", "least_direct_gap_eV": 2.5, "least_direct_gap_at": "near k = (0.01, 0.25, 0.34)", "band_gap_with_spin_orbit_eV": 2.15}, "measured": ["Measured on RhSeCl (P63mc): band gap 1.4 eV (powder, 295 K, transmission EELS onset)."], "ground_state": {"method": "r²SCAN+rVV10", "program": "dft", "energy_above_hull_meV_per_atom": 0, "band_gap_eV": 1.43, "magnetic_order": "none"}, "notes_on_the_results": {"notes": ["The gap with spin–orbit coupling is HSE06's, less the 0.09 eV that the coupling takes from the gap in r²SCAN on this structure.", "The remaining notes are on the crystal's structure and ground state.", "The crystal's relaxation began in space group Cm with 3 atoms in the primitive cell, and ended within 0.03 Å of the higher symmetry of space group P3m1."]}, "run_times": {"this_property": ["HSE06 single point with band energies (3 atoms, 288 k-points, bands at 6 k-points): 9 s on 16 vCPUs (AMD EPYC).", "r²SCAN single point, 2 runs (3 atoms): 4 s (196 k-points) and 5 s (756 k-points) on 4 vCPUs (Intel Xeon).", "r²SCAN single point with band energies, 3 runs (3 atoms, 196 k-points): from 4 s (bands at 19 k-points) to 6 s (bands at 46 k-points) on 4 vCPUs (Intel Xeon), summing to 16 s.", "r²SCAN+SOC single point with band energies (3 atoms, 196 k-points, with a search for the band edges over many further k-points): 11 s on 4 vCPUs (Intel Xeon).", "Together these used 4.8 vCPU-minutes.", "Of these, the runs added for a study of the band edges with spin–orbit coupling (methods run: r²SCAN, r²SCAN+SOC) used 2.4 vCPU-minutes.", "A calculation may also rest on runs that weren't added for it."]}}